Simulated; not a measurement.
{"formula": "Na3POSe3", "space_group": "Cmc2_1", "property": "electric field gradients and quadrupole couplings", "method": {"name": "r²SCAN", "program": "dft", "known_error": "In our tests on 74 crystals, 83 quadrupole couplings of various elements lay typically 10% from the measured ones, and within 25% four times in five, though small ones can be far off."}, "notes": ["The gradients are for atoms at rest. Vzz is the tensor's principal value of largest size. A coupling is the size of eQVzz/h, for the isotope's tabulated quadrupole moment Q (Stone, IAEA, INDC(NDS)-0833, 2021). A site's number counts its element's sites in the structure's order.", "The remaining notes are on the crystal's structure and ground state.", "The gap in r²SCAN is typically 20 to 30% too narrow, by our tests."], "values": {"sites": {"Na1": {"Vzz_1e21_V_per_m2": -1.3, "asymmetry": 0.07, "Vzz_axis": "at 22° to its shortest bond (to O)", "isotope": "23Na", "quadrupole_coupling_size_MHz": 3.28, "highest_NQR_line_MHz": 1.64}, "Na2": {"Vzz_1e21_V_per_m2": -0.97, "asymmetry": 0.05, "Vzz_axis": "towards a neighbouring O", "isotope": "23Na", "quadrupole_coupling_size_MHz": 2.44, "highest_NQR_line_MHz": 1.22}, "P": {"Vzz_1e21_V_per_m2": -2.49, "asymmetry": 0.42}, "O": {"Vzz_1e21_V_per_m2": 9.17, "asymmetry": 0.02, "isotope": "17O", "quadrupole_coupling_size_MHz": 5.68, "highest_NQR_line_MHz": 1.7}, "Se1": {"Vzz_1e21_V_per_m2": 42.2, "asymmetry": 0.08}, "Se2": {"Vzz_1e21_V_per_m2": 44.9, "asymmetry": 0.04}}}, "structure": {"cell": {"a": 9.845, "b": 12.169, "c": 6.077}, "sites": [["Na", "4a", 0, 0.1454, 0], ["Na", "8b", 0.2001, 0.3844, 0.0728], ["P", "4a", 0, 0.2939, 0.4425], ["O", "4a", 0, 0.3083, 0.1921], ["Se", "4a", 0, 0.1144, 0.5181], ["Se", "8b", 0.1854, 0.367, 0.5848]], "relaxed_in": "r²SCAN", "starting_structure": "a guess, made by putting other elements into another crystal's structure, and relaxing or resizing it with learned potentials"}, "ground_state": {"method": "r²SCAN", "program": "dft", "energy_above_hull_meV_per_atom": 0, "magnetic_order": "none"}, "run_times": {"this_property": ["r²SCAN single point with electric field gradients (16 atoms, 96 k-points): 26 s on 4 vCPUs (Intel Xeon)."]}}